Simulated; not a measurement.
{"formula": "Ca16Mg12Zn", "space_group": "Cm", "property": "Bader charges", "method": {"name": "r²SCAN, with Bader's analysis of the density", "program": "our DFT code", "known_error": "In our tests on over 100 crystals, our DFT code's and VASP's mean charges of an element differed by 0.01 e in the median, and by about 0.3 e at most, in perchlorates, where our DFT code's match a calculation with all the electrons."}, "notes": ["Sites are numbered by element in the order of the structure's list, and are given only where an element's atoms differ by 0.05 e or more.", "A Bader charge is not an oxidation state: in a salt it's usually smaller, and in an alloy it also counts how the atoms share the space.", "Our own script averages the atoms' charges, and gives any maximum of the density on a bond between two like atoms of a non-metal or metalloid to those atoms.", "Electrons between the atoms, as in an electride, count as an atom's unless the density has a maximum there."], "structure": {"cell": {"a": 12.338, "b": 17.118, "c": 10.706, "beta": 124.03}, "sites": [["Ca", "2a", 0, 0, 0], ["Ca", "2a", 0.0139, 0, 0.3514], ["Ca", "2a", 0.2994, 0, 0.0359], ["Ca", "2a", 0.4028, 0, 0.6595], ["Ca", "4b", 0.0278, 0.3023, 0.6513], ["Ca", "4b", 0.0518, 0.3845, 0.362], ["Ca", "4b", 0.2072, 0.2053, 0.0224], ["Ca", "4b", 0.3261, 0.3244, 0.3425], ["Ca", "4b", 0.3529, 0.3453, 0.749], ["Ca", "4b", 0.4446, 0.1486, 0.9332], ["Mg", "2a", 0.6504, 0, 0.1665], ["Mg", "2a", 0.8375, 0, 0.5373], ["Mg", "4b", 0.102, 0.0942, 0.6958], ["Mg", "4b", 0.1901, 0.1872, 0.5143], ["Mg", "4b", 0.2335, 0.4104, 0.9717], ["Mg", "4b", 0.2596, 0.0945, 0.3176], ["Mg", "4b", 0.5001, 0.3114, 0.1583], ["Zn", "2a", 0.6824, 0, 0.689]], "relaxed_in": "r²SCAN", "starting_structure": "a calculated one from the Alexandria database"}, "values": {"mean_charges_e": {"Ca": 1.11, "Mg": -1.28, "Zn": -2.32}, "charges_of_unlike_sites_e": {"Ca1": 1.14, "Ca2": 1.25, "Ca3": 0.89, "Ca4": 1.2, "Ca5": 1.05, "Ca6": 1.15, "Ca7": 1.08, "Ca8": 1.17, "Ca9": 1.12, "Ca10": 1.07, "Mg1": -1.54, "Mg2": -0.61, "Mg3": -1.49, "Mg4": -1.26, "Mg5": -1.04, "Mg6": -1.51, "Mg7": -1.33}, "mean_basin_volumes_Å3": {"Ca": 20.5, "Mg": 46.6, "Zn": 50.6}}, "ground_state": {"method": "r²SCAN", "program": "our DFT code", "energy_above_hull_meV_per_atom": 63, "magnetic_order": "none"}, "run_times": {"this_property": ["Our DFT code, r²SCAN single point with Bader charges (29 atoms, 96 k-points): 98 s on 16 vCPUs (Intel Xeon)."]}}